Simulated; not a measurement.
{"formula": "Sr4NF5", "space_group": "Immm", "property": "orbital make-up of the electronic states", "method": {"name": "r²SCAN, with Löwdin's projections of the states", "program": "our DFT code", "known_error": "In our tests on 61 crystals, our DFT code and VASP agreed within 0.05 eV on a centre and 1 point on a share nine times in ten, but another choice of orbitals often changes a share by 10 to 60% of itself, and typically moves a centre by 0.1 eV, or by 0.3 for an early metal's d and 0.7 for a metal's p."}, "notes": ["Our DFT code projects the states on free atoms' orbitals, made orthogonal by Löwdin's method, and our own script averages over energy, so counts and shares are approximate.", "A shell's centre is the mean energy of the middle 80% of its filled states, over all its element's atoms, and its marks are the means around their 10% and 90% points. Its count includes its share of the bonds, so a formally empty shell has one too.", "What a shell has below the lowest energy that is counted, as in the 2s bands of N, O and F, is left out, so its count can be short.", "Energies are from the valence-band top, and states are counted down to −12 eV. A shell may have gaps between its marks, so its centre is a mean and needn't be a level. Weight in a distant band can pull a mark far out, and the centre too.", "The shares of the highest filled and the lowest empty state are means over any states that are degenerate with them. Those within 0.3 eV can differ, since a flatter band nearby can outweigh that state.", "The empty d shell of Sr is projected on for the shares, and not for the counts.", "The d shell of Sr is wide enough to take in part of the neighbours' states, so its weight in the filled states can be too high.", "The remaining notes are on the crystal's structure and ground state.", "The gap of a halide in r²SCAN is typically 25 to 35% too narrow, by our tests."], "caution": "Some of these results are doubtful; see the notes after them.", "structure": {"cell": {"a": 3.83, "b": 6.911, "c": 13.819}, "sites": [["Sr", "4g", 0, 0.2524, 0], ["Sr", "4i", 0, 0, 0.3065], ["N", "2c", 0.5, 0.5, 0], ["F", "2b", 0, 0.5, 0.5], ["F", "8l", 0, 0.2699, 0.1772]], "relaxed_in": "r²SCAN", "starting_structure": "a calculated one from the Alexandria database"}, "values": {"filled_shells": {"N 2p": {"electrons_per_atom": 4.9, "centre_eV": -0.46, "lower_mark_eV": -0.6, "upper_mark_eV": -0.1}, "F 2p": {"electrons_per_atom": 5.8, "centre_eV": -5.92, "lower_mark_eV": -6.6, "upper_mark_eV": -5.4}}, "shares_within_0.3_eV_of_the_valence_band_top_percent": {"N 2p": 75, "Sr 4d": 19, "F 2p": 1, "the rest": 5}, "shares_within_0.3_eV_of_the_conduction_band_bottom_percent": {"Sr 4d": 7, "N 2p": 2, "F 2p": 1, "the rest": 90}, "shares_of_the_highest_filled_state_percent": {"N 2p": 78, "Sr 4d": 17, "F 2p": 1, "the rest": 4}, "shares_of_the_lowest_empty_state_percent": {"Sr 4d": 5, "the rest": 95}}, "ground_state": {"method": "r²SCAN", "program": "our DFT code", "energy_above_hull_meV_per_atom": 54, "magnetic_order": "none"}, "notes_on_the_results": {"notes": ["The rest of the states lies in shells that aren't named, such as most elements' outer s, or in no orbital, as between the atoms. At the conduction-band bottom it is so large that the named shells are a poor description. Most metals' empty p shells aren't projected on, so their neighbours' counts and shares take in part of that weight."]}, "run_times": {"this_property": ["Our DFT code, r²SCAN single point with density of states, 2 runs (10 atoms, 7×7×7 k-mesh, 15×15×15 k-mesh for the density of states): 27 to 30 s each on 16 vCPUs (AMD EPYC).", "Of these, the runs added for the analysis of the shells (methods run: r²SCAN) used 8.0 vCPU-minutes.", "Of these, the runs added for the analysis of the band edges (methods run: r²SCAN) used 7.2 vCPU-minutes.", "A calculation may also rest on runs that weren't added for it."]}}